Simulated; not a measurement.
{"formula": "Bi2CuNbO6", "space_group": "P2_1/c", "property": "electric field gradients and quadrupole couplings", "method": {"name": "r²SCAN", "program": "dft", "known_error": "In our tests on 74 crystals, 83 quadrupole couplings of various elements lay typically 10% from the measured ones, and within 25% four times in five, though small ones can be far off."}, "notes": ["The gradients are for atoms at rest. Vzz is the tensor's principal value of largest size. A coupling is the size of eQVzz/h, for the isotope's tabulated quadrupole moment Q (Stone, IAEA, INDC(NDS)-0833, 2021, and for Bi arXiv:2503.19488). A site's number counts its element's sites in the structure's order. The gradients are calculated with harder PAW data than usual, which can change the gradients at elements other than Bi by about a tenth.", "Spin–orbit coupling is left out, which can move the gradients at and beside Bi. In our tests it moved some heavy elements' by next to nothing, and Bi's in Bi₂Se₃ by over half.", "The remaining notes are on the crystal's structure and ground state.", "r²SCAN binds monovalent Cu in oxides too weakly against divalent Cu and the metal, by about 0.1 eV for each Cu atom in our test against measurement. So it makes Cu₂O unstable against CuO and Cu, though the real one is stable.", "r²SCAN puts Cu's and Ag's filled d levels too high, so such a compound's gap is typically 0.8 to 1.5 eV too narrow, and can close.", "With spin–orbit coupling a gap in r²SCAN is usually too narrow, so it needn't be nearer the real one than the gap without."], "caution": "Some of these results are doubtful; see the notes after them.", "values": {"sites": {"Bi": {"Vzz_1e21_V_per_m2": -40.6, "asymmetry": 0.29, "Vzz_axis": "at 30° to its shortest bond (to O)", "isotope": "209Bi", "quadrupole_coupling_size_MHz": 414, "highest_NQR_line_MHz": 68.5}, "Cu": {"Vzz_1e21_V_per_m2": 11.7, "asymmetry": 0.38, "isotope": "63Cu", "quadrupole_coupling_size_MHz": 62.1, "highest_NQR_line_MHz": 31.8}, "Nb": {"Vzz_1e21_V_per_m2": 4.82, "asymmetry": 1.0, "isotope": "93Nb", "quadrupole_coupling_size_MHz": 37.3, "highest_NQR_line_MHz": 5.68}, "O1": {"Vzz_1e21_V_per_m2": 2.28, "asymmetry": 0.7, "isotope": "17O", "quadrupole_coupling_size_MHz": 1.41, "highest_NQR_line_MHz": 0.392}, "O2": {"Vzz_1e21_V_per_m2": 5.48, "asymmetry": 0.54, "isotope": "17O", "quadrupole_coupling_size_MHz": 3.4, "highest_NQR_line_MHz": 0.968}, "O3": {"Vzz_1e21_V_per_m2": 4.43, "asymmetry": 0.71, "isotope": "17O", "quadrupole_coupling_size_MHz": 2.74, "highest_NQR_line_MHz": 0.762}}}, "structure": {"cell": {"a": 5.682, "b": 4.978, "c": 11.25, "beta": 118.81}, "sites": [["Bi", "4e", 0.2034, 0.0383, 0.7064], ["Cu", "2a", 0, 0, 0], ["Nb", "2d", 0.5, 0, 0.5], ["O", "4e", 0.171, 0.2192, 0.4557], ["O", "4e", 0.2609, 0.7296, 0.847], ["O", "4e", 0.4231, 0.7133, 0.1315]], "relaxed_in": "r²SCAN", "starting_structure": "a calculated one from the Alexandria database"}, "ground_state": {"method": "r²SCAN", "program": "dft", "energy_above_hull_meV_per_atom": 98, "magnetic_order": "none"}, "notes_on_the_results": {"notes": ["By Löwdin's projections, Bi's p orbital along the axis of Vzz holds 0.63 electrons, and the two across it 0.51 each on average. These counts move charge from anions to cations, so they compare only between sites with like neighbours, and to about 0.03 electron. In our tests an imbalance of under 0.2 electron followed the gradient poorly.", "Where the asymmetry is near 1, Vzz's sign and axis say little."]}, "run_times": {"this_property": ["r²SCAN single point with electric field gradients (20 atoms, 144 k-points, 800 eV cutoff): 30 s on 16 vCPUs (AMD EPYC).", "r²SCAN single point (20 atoms, 144 k-points): 13 s on 16 vCPUs (AMD EPYC).", "Together these used 11 vCPU-minutes."]}}